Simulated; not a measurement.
{"formula": "TaTe5", "space_group": "Cmcm", "property": "relaxed structure and formation energy", "method": {"name": "r²SCAN+rVV10", "program": "dft", "known_error": "On layered crystals in our tests, it missed measured formation enthalpies by 0.08 eV per atom and volumes by 1.9% on average. Its competing phases and elements may have used any of our builds. Put on one zero, their energies agreed within 0.13 meV per atom in nine of ten, but about one magnetic run in fifty ended in another state."}, "notes": ["A learned potential took the relaxation's first steps, and DFT finished it. No distortion of lower symmetry was looked for, except any that an order of spins or orbitals brings, so the crystal may be unstable against one.", "The values with spin–orbit coupling rest on a further run, with no atom moved. All the others leave it out.", "The hull is built from a list of measured and predicted phases of these elements, in the same method. Most of those were relaxed by a learned potential and then loosely by DFT, which in a few left the potential's cell as it was.", "In our tests the cohesive energies of 22 transition metals missed by 0.4 eV per atom on average, and a compound carries its elements' errors in proportion.", "The states at the Fermi level are averaged over about 0.1 eV.", "A label such as Te1 counts that element's sites, in the structure's order.", "The formation energy is relative to bcc Ta and trigonal Te.", "Our list of phases has no other structure of this formula, so none was compared."], "structure": {"cell": {"a": 3.796, "b": 14.282, "c": 13.955}, "sites": [["Ta", "4c", 0, 0.1987, 0.25], ["Te", "4c", 0, 0.8477, 0.25], ["Te", "8f", 0, 0.2984, 0.0669], ["Te", "8f", 0, 0.4165, 0.6501]], "relaxed_in": "r²SCAN+rVV10", "before_relaxation": {"source": "a calculated one from the Alexandria database", "space_group": "Cmcm", "cell": {"a": 3.805, "b": 15.108, "c": 14.144}, "sites": [["Ta", "4c", 0, 0.2035, 0.25], ["Te", "4c", 0, 0.8453, 0.25], ["Te", "8f", 0, 0.2965, 0.0672], ["Te", "8f", 0, 0.4063, 0.6509]]}}, "values": {"formation_energy_eV_per_atom": -0.181, "energy_above_hull_meV_per_atom": 67, "cohesive_energy_eV_per_atom": 3.66, "band_gap_eV": 0.0, "states_at_fermi_level_per_eV_per_atom": 0.47, "unenhanced_sommerfeld_coefficient_mJ_per_K2_per_mol_of_atoms": 1.12, "density_g_per_cm3": 7.19, "volume_Å3_per_atom": 31.52, "magnetic_order": "none", "formation_energy_with_spin_orbit_eV_per_atom": -0.175, "band_gap_with_spin_orbit_eV": 0.0, "states_at_fermi_level_with_spin_orbit_per_eV_per_atom": 0.44, "dimensions_of_bonding": 2, "is_polar": false, "nearest_neighbours_Å": {"Te–Te": 2.79, "Ta–Te": 2.85}, "neighbours": {"Ta": "8 Te (2 at 2.85, 4 at 2.87 and 2 at 2.93 Å)", "Te1": "2 Ta at 2.85 Å (83° apart) and 4 Te at 3.26 Å", "Te2": "1 Ta at 2.93 Å and 5 Te (2 at 3.00, 2 at 3.26 and 1 at 3.47 Å)", "Te3": "2 Te at 2.79 and 3.47 Å and 2 Ta at 2.87 Å"}, "shortest_distances_of_other_pairs_Å": {"Ta–Ta": 3.8}, "lowest_mixture_of_other_formulas": [{"formula": "TaTe4", "space_group": "P4/ncc", "share_of_atoms": 0.833, "formation_energy_eV_per_atom": -0.297, "structure_is_from": "the Materials Project"}, {"formula": "Te", "share_of_atoms": 0.167}], "energy_above_that_mixture_meV_per_atom": 67}, "notes_on_the_results": {"notes": ["Through its 8 Te, Ta shares faces with 2 Ta.", "The strongest bonds, judged by their lengths, form layers, and the shortest contact between those is Te–Te at 4.11 Å.", "No lower state came from starting with parallel or opposed spins."]}, "run_times": {"relaxation_and_ground_state": ["The learned potential PET-MAD, first guess at the structure, which DFT may not use (12 atoms): 19 s on 4 vCPUs (AMD EPYC).", "r²SCAN+rVV10 single point, 8 runs: from 13 s (12 atoms, 96 k-points, spin-polarised, light settings) to 90 s (24 atoms, 48 k-points, spin-polarised, light settings) on 4 vCPUs, summing to 4.5 min.", "r²SCAN+rVV10 single point, 2 runs (24 atoms, 48 k-points, spin-polarised, light settings): 3 s each on one H100 GPU.", "r²SCAN+rVV10 relaxation, 2 runs (12 atoms): 55 s (96 k-points, 9 steps) and 2.1 min (324 k-points, 8 steps) on 4 vCPUs (Intel Xeon 6975P-C).", "r²SCAN+rVV10 single point with band energies (12 atoms, 225 k-points, bands at 124 k-points): 51 s on 4 vCPUs (Intel Xeon 6975P-C).", "r²SCAN+rVV10 single point with density of states (12 atoms, 80 k-points, 640-point k-mesh for the density of states): 2.2 min on 4 vCPUs (AMD EPYC 7R43).", "r²SCAN+rVV10+SOC single point with density of states (12 atoms, 80 k-points, 640-point k-mesh for the density of states): 4 s on one H100 GPU.", "Together these used 43 vCPU-minutes and 10 s of an H100."]}}